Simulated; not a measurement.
{"formula": "LaYAg3", "space_group": "Cmcm", "property": "relaxed structure and formation energy", "method": {"name": "r²SCAN", "program": "dft", "known_error": "On alloys and other crystals with few anions or none in our tests, it missed measured formation enthalpies by 0.05 eV per atom and volumes by 1.5% on average. Its competing phases and elements may have used any of our builds. Put on one zero, their energies agreed within 0.13 meV per atom in nine of ten, but about one magnetic run in fifty ended in another state."}, "notes": ["A learned potential took the relaxation's first steps, and DFT finished it. No distortion of lower symmetry was looked for, except any that an order of spins or orbitals brings, so the crystal may be unstable against one.", "The hull is built from a list of measured and predicted phases of these elements, in the same method. Most of those were relaxed by a learned potential and then loosely by DFT, which in a few left the potential's cell as it was.", "In our tests the cohesive energies of 22 transition metals missed by 0.4 eV per atom on average, and a compound carries its elements' errors in proportion.", "The states at the Fermi level are averaged over about 0.1 eV.", "A label such as Ag1 counts that element's sites, in the structure's order.", "The formation energy is relative to double hcp La, hcp Y (ferromagnetic in r²SCAN, unlike the real metal; the moments lower that metal by about 40 meV per Y atom) and fcc Ag.", "Our list of phases has no other structure of this formula, so none was compared."], "values": {"formation_energy_eV_per_atom": -0.283, "energy_above_hull_meV_per_atom": 27, "cohesive_energy_eV_per_atom": 3.61, "band_gap_eV": 0.0, "states_at_fermi_level_per_eV_per_atom": 0.9, "unenhanced_sommerfeld_coefficient_mJ_per_K2_per_mol_of_atoms": 2.12, "density_g_per_cm3": 7.39, "volume_Å3_per_atom": 24.79, "magnetic_order": "none", "dimensions_of_bonding": 3, "is_polar": false, "nearest_neighbours_Å": {"Ag–Ag": 2.74, "Y–Ag": 3.05, "La–Ag": 3.29}, "neighbours": {"La": "12 Ag at 3.29 to 3.48 Å and 2 La at 3.74 Å", "Y": "7 Ag (2 at 3.05, 4 at 3.11 and 1 at 3.13 Å) and 6 Y (2 at 3.74 and 4 at 3.81 Å)", "Ag1": "3 Ag (1 at 2.75 and 2 at 2.85 Å), 2 Y at 3.05 Å and 4 La at 3.29 Å", "Ag2": "3 Ag (2 at 2.74 and 1 at 2.75 Å) and 6 La (4 at 3.33 and 2 at 3.39 Å)", "Ag3": "2 Ag at 2.85 Å, 5 Y (4 at 3.11 and 1 at 3.13 Å) and 2 La at 3.48 Å"}, "lowest_mixture_of_other_formulas": [{"formula": "LaAg2", "space_group": "Imma", "share_of_atoms": 0.6, "formation_energy_eV_per_atom": -0.3, "structure_is_from": "the Materials Project"}, {"formula": "YAg", "space_group": "Pm-3m", "share_of_atoms": 0.4, "formation_energy_eV_per_atom": -0.323, "structure_is_from": "the Materials Project"}], "energy_above_that_mixture_meV_per_atom": 27}, "structure": {"cell": {"a": 3.743, "b": 28.088, "c": 4.715}, "sites": [["La", "4c", 0, 0.0758, 0.25], ["Y", "4c", 0, 0.7915, 0.25], ["Ag", "4c", 0, 0.377, 0.25], ["Ag", "4c", 0, 0.4751, 0.25], ["Ag", "4c", 0, 0.6802, 0.25]], "relaxed_in": "r²SCAN", "before_relaxation": {"source": "a calculated one from the Alexandria database", "space_group": "Cmcm", "cell": {"a": 3.68, "b": 28.228, "c": 4.822}, "sites": [["La", "4c", 0, 0.0756, 0.25], ["Y", "4c", 0, 0.7907, 0.25], ["Ag", "4c", 0, 0.377, 0.25], ["Ag", "4c", 0, 0.4756, 0.25], ["Ag", "4c", 0, 0.6799, 0.25]]}}, "notes_on_the_results": {"notes": ["No lower state came from starting with parallel or opposed spins."]}, "run_times": {"relaxation_and_ground_state": ["The learned potential PET-MAD, first guess at the structure, which DFT may not use (10 atoms): 13 s on 4 vCPUs (AMD EPYC).", "r²SCAN single point, 7 runs (10 atoms): from 9 s (200 k-points, light settings) to 71 s (60 k-points, spin-polarised) on 4 vCPUs (AMD EPYC), summing to 4.0 min.", "r²SCAN single point, 5 runs: from 12 s (10 atoms, 495 k-points) to 44 s (20 atoms, 100 k-points, spin-polarised, light settings) on 16 vCPUs (AMD EPYC), summing to 2.6 min.", "r²SCAN relaxation (10 atoms, 160 k-points, 5 steps): 17 s on 16 vCPUs (AMD EPYC).", "r²SCAN single point with band energies (10 atoms, 336 k-points, bands at 179 k-points): 10 s on 16 vCPUs (AMD EPYC).", "Together these used 66 vCPU-minutes."]}}